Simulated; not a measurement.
{"formula": "RhRuTaO6", "space_group": "P4_2nm", "property": "relaxed structure and formation energy", "method": {"name": "r²SCAN", "program": "dft", "known_error": "On oxides and halides in our tests, it missed measured formation enthalpies by 0.07 eV per atom and volumes by 1% on average. Its competing phases and elements may have used any of our builds. Put on one zero, their energies agreed within 0.13 meV per atom in nine of ten, but about one magnetic run in fifty ended in another state."}, "notes": ["A learned potential took the relaxation's first steps, and DFT finished it. No distortion of lower symmetry was looked for, except any that an order of spins or orbitals brings, so the crystal may be unstable against one.", "The values with spin–orbit coupling rest on a further run, with no atom moved and the spins started along c. All the others leave it out.", "The hull is built from a list of measured and predicted phases of these elements, in the same method. Most of those were relaxed by a learned potential and then loosely by DFT, which in a few left the potential's cell as it was.", "In our tests the cohesive energies of 22 transition metals missed by 0.4 eV per atom on average, and a compound carries its elements' errors in proportion.", "A label such as O1 counts that element's sites, in the structure's order.", "The formation energy is relative to fcc Rh, hcp Ru, bcc Ta and O₂ molecules.", "Our list of phases has no other structure of this formula, so none was compared.", "Its gap is called direct or indirect in the zone of the magnetic cell, which is twice as large as the crystal's primitive cell and folds its bands.", "The magnetic orders were compared without spin–orbit coupling, which is strong on Ru, and can change which is lowest.", "r²SCAN can choose the wrong magnetic order, or give one to a crystal that really has none."], "caution": "Some of these results are doubtful; see the notes after them.", "structure": {"cell": {"a": 4.651, "c": 9.143}, "sites": [["Rh", "2a", 0, 0, 0], ["Ru", "2a", 0, 0, 0.3379], ["Ta", "2a", 0, 0, 0.6671], ["O", "4c", 0.1949, 0.1949, 0.1704], ["O", "4c", 0.1977, 0.1977, 0.5067], ["O", "4c", 0.202, 0.202, 0.83]], "relaxed_in": "r²SCAN", "before_relaxation": {"source": "a calculated one from the Alexandria database", "space_group": "P4_2nm", "cell": {"a": 4.717, "c": 9.155}, "sites": [["Rh", "2a", 0, 0, 0], ["Ru", "2a", 0, 0, 0.3404], ["Ta", "2a", 0, 0, 0.6655], ["O", "4c", 0.1972, 0.1972, 0.1726], ["O", "4c", 0.2009, 0.2009, 0.5078], ["O", "4c", 0.2031, 0.2031, 0.8307]]}}, "values": {"formation_energy_eV_per_atom": -1.837, "energy_above_hull_meV_per_atom": 25, "cohesive_energy_eV_per_atom": 5.92, "band_gap_eV": 0.5, "gap_is_direct": false, "least_direct_gap_eV": 0.57, "density_g_per_cm3": 8.08, "volume_Å3_per_atom": 10.99, "magnetic_order": "antiferromagnetic", "kind_of_order_is_decided_in_this_method": true, "net_moment_μB_per_formula_unit": 0.0, "formation_energy_with_spin_orbit_eV_per_atom": -1.837, "band_gap_with_spin_orbit_eV": 0.49, "dimensions_of_bonding": 3, "is_polar": true, "nearest_neighbours_Å": {"Ru–O": 1.96, "Ta–O": 1.96, "Rh–O": 1.99}, "neighbours": {"Rh": "6 O (2 at 1.99, 2 at 2.02 and 2 at 2.04 Å) [RhO₆ octahedron, angles 79 to 100°]", "Ru": "6 O (2 at 1.96, 2 at 2.00 and 2 at 2.02 Å) [RuO₆ octahedron, angles 80 to 100°]", "Ta": "6 O (2 at 1.96, 2 at 2.00 and 2 at 2.01 Å) [TaO₆ octahedron, angles 83 to 97°]", "O1": "1 Ru at 2.00 Å, 1 Ta at 2.01 Å and 1 Rh at 2.02 Å", "O2": "1 Ta at 1.96 Å, 1 Rh at 1.99 Å and 1 Ru at 2.02 Å", "O3": "1 Ru at 1.96 Å, 1 Ta at 2.00 Å and 1 Rh at 2.04 Å"}, "shortest_distances_of_other_pairs_Å": {"Ru–Ta": 3.01, "Rh–Ta": 3.04, "Rh–Ru": 3.09}, "lowest_mixture_of_other_formulas": [{"formula": "RhTaO4", "space_group": "P-42_1m", "share_of_atoms": 0.667, "formation_energy_eV_per_atom": -2.196, "structure_is_from": "our own calculations"}, {"formula": "RuO2", "space_group": "P4_2/mnm", "share_of_atoms": 0.333, "formation_energy_eV_per_atom": -1.193, "structure_is_from": "the Materials Project"}], "energy_above_that_mixture_meV_per_atom": 25}, "notes_on_the_results": {"notes": ["Through its 6 O, Rh shares edges with 1 Ru and 1 Ta, and corners with 4 Ru and 4 Ta. Through its 6 O, Ru shares edges with 1 Rh and 1 Ta, and corners with 4 Rh and 4 Ta. Through its 6 O, Ta shares edges with 1 Rh and 1 Ru, and corners with 4 Rh and 4 Ru.", "Without a U, the gap in r²SCAN of a compound with moments on an open d shell can be several times too narrow."]}, "run_times": {"relaxation_and_ground_state": ["The learned potential PET-MAD, first guess at the structure, which DFT may not use (18 atoms): 10 s on 4 vCPUs (Intel Xeon).", "r²SCAN single point, 7 runs (18 atoms): from 14 s (128 k-points, light settings) to 29 s (128 k-points, spin-polarised, light settings) on 4 vCPUs (AMD EPYC), summing to 2.7 min.", "r²SCAN single point, 10 runs (spin-polarised): from 12 s (36 atoms, 75 k-points, light settings) to 34 s (18 atoms, 486 k-points) on 16 vCPUs (AMD EPYC), summing to 3.5 min.", "r²SCAN relaxation, 2 runs (spin-polarised): 24 s (18 atoms, 192 k-points, 7 steps) and 37 s (36 atoms, 75 k-points, 6 steps) on 16 vCPUs (AMD EPYC).", "r²SCAN single point with band energies, 3 runs (36 atoms, spin-polarised): from 19 s (32 k-points, bands at 9 k-points) to 50 s (243 k-points, bands at 28 k-points) on 16 vCPUs (AMD EPYC), summing to 1.9 min.", "r²SCAN+SOC single point with band energies (36 atoms, 32 k-points, bands at 9 k-points): 42 s on 16 vCPUs (AMD EPYC).", "Together these used 2.1 vCPU-hours."]}}